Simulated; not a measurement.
{"formula": "BaNiSn2", "space_group": "R-3m", "property": "orbital make-up of the electronic states", "method": {"name": "r²SCAN, with Löwdin's projections of the states", "program": "our DFT code", "known_error": "In our tests on 61 crystals, our DFT code and VASP agreed within 0.05 eV on a centre and 1 point on a share nine times in ten, but another choice of orbitals often changes a share by 10 to 60% of itself, and typically moves a centre by 0.1 eV, or by 0.3 for an early metal's d and 0.7 for a metal's p."}, "notes": ["Our DFT code projects the states on free atoms' orbitals, made orthogonal by Löwdin's method, and our own script averages over energy, so counts and shares are approximate.", "A shell's centre is the mean energy of the middle 80% of its filled states, over all its element's atoms, and its marks are the means around their 10% and 90% points. Its count includes its share of the bonds, so a formally empty shell has one too.", "Energies are from the Fermi level, and states are counted down to −12 eV, or −17 for Ba 5p, Sn 5s and Sn 5p. A shell may have gaps between its marks, so its centre is a mean and needn't be a level. Weight in a distant band can pull a mark far out, and the centre too.", "Densities of states are of both spins, and are converged to about 5%, except beside narrow peaks and in dips. Those at the Fermi level are averaged over about 0.1 eV, so beside a steep edge they take in its tail.", "The rest of the states lies in shells that aren't named, such as most elements' outer s, or in no orbital, as between the atoms. Most metals' empty p shells aren't projected on, so their neighbours' counts and shares take in part of that weight.", "The empty d shell of Ba is projected on for the shares, and not for the counts.", "The d shell of Ba is wide enough to take in part of the neighbours' states, so its weight at the Fermi level can be too high.", "These states are calculated without spin–orbit coupling, which would split Ba 5p and Sn 5p."], "caution": "The crystal's structure or ground state is in some doubt; see the notes after the results.", "structure": {"cell": {"a": 4.386, "c": 19.547}, "sites": [["Ba", "3a", 0, 0, 0], ["Ni", "3b", 0, 0, 0.5], ["Sn", "6c", 0, 0, 0.2098]], "relaxed_in": "r²SCAN", "starting_structure": "a calculated one from the Alexandria database"}, "values": {"filled_shells": {"Ba 5p": {"electrons_per_atom": 6.0, "centre_eV": -13.97, "lower_mark_eV": -14.2, "upper_mark_eV": -13.6}, "Ni 3d": {"electrons_per_atom": 9.0, "centre_eV": -1.51, "lower_mark_eV": -2.7, "upper_mark_eV": -0.7}, "Sn 5s": {"electrons_per_atom": 1.6, "centre_eV": -7.27, "lower_mark_eV": -9.7, "upper_mark_eV": -3.3}, "Sn 5p": {"electrons_per_atom": 3.1, "centre_eV": -2.65, "lower_mark_eV": -7.0, "upper_mark_eV": -0.6}}, "states_at_the_fermi_level_per_eV_per_atom": 0.41, "mean_states_per_eV_per_atom_in_ranges_from_the_fermi_level": {"−1.5 to 0 eV": 1.22, "−0.3 to 0 eV": 0.45, "0 to 0.3 eV": 0.38, "0 to 1.5 eV": 0.33}, "shares_at_the_fermi_level_percent": {"Sn 5p": 38, "Ba 5d": 31, "Ni 3d": 23, "Sn 5s": 2, "the rest": 7}, "states_at_the_fermi_level_per_eV_per_atom_of_its_element": {"Ba 5d": 0.51, "Ni 3d": 0.37, "Sn 5s": 0.015, "Sn 5p": 0.31}}, "ground_state": {"method": "r²SCAN", "program": "our DFT code", "energy_above_hull_meV_per_atom": 53, "magnetic_order": "none"}, "notes_on_the_results": {"notes": ["Within 1.5 eV of the Fermi level the density of states, per eV and atom and averaged over about 0.1 eV, is highest (3.24) at −1.40 eV. It stays above half of that from −1.78 to −1.23 eV, which reaches beyond those 1.5 eV. Within 1.5 eV of the Fermi level it is lowest (0.25) at the upper end of that range.", "The remaining notes are on the crystal's structure and ground state.", "Another structure of this formula, one built by analogy with a form of SrNiSn₂, in space group Cmcm, lies 22 meV per atom below the crystal."]}, "run_times": {"this_property": ["Our DFT code, r²SCAN single point with density of states, 2 runs (4 atoms, 10×10×10 k-mesh, 18×18×18 k-mesh for the density of states): 19 to 20 s each on 16 vCPUs (Intel Xeon).", "Of these, the runs added for the analysis of the shells (methods run: r²SCAN) used 5.1 vCPU-minutes.", "Of these, the runs added for the analysis of the Fermi level (methods run: r²SCAN) used 5.3 vCPU-minutes.", "A calculation may also rest on runs that weren't added for it."]}}